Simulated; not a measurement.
{"fragment": "SiClI3", "formula": "SiClI3", "face": "ScSi(010)", "about": "Part of a network of reactions for the thermal atomic layer deposition of ScSi on itself. The slab was cut from the crystal at rev-vdW-DF2's lattice (a = 3.975, b = 9.870, c = 3.658 Å), and is 7.6 Å thick, with its lowest 50% of atoms held and Sc and Si outermost. In rev-vdW-DF2 it had the lowest surface energy of 26 endings of 9 low-index faces that aren't polar, each in its smallest cell, at chemical potentials midway between those of the film's equilibria with its two neighbouring solids. In rev-vdW-DF2's tests of this slab with Cl, CO and an adatom, a finer k-mesh than the energies' moved an energy of adsorption by up to 0.01 eV (0.6%), a wider cell (where the site was the same) by 0.007 eV (0.3%), and more held layers by 0.02 eV (1.1%), where the percentages are of those energies' mean size. Its low work function can bring the program's warning of density in the vacuum, but 7.5 Å more vacuum moved the energies of HN(CH₃)₂, CH₃ and Br by at most 0.001 eV (0.1% of their binding).", "method": "Plane-wave PAW DFT. rev-vdW-DF2 made the structures and vibrations, from starts that learned potentials proposed, and r²SCAN+rVV10, optB88-vdW and RPBE are single points on those structures. optB88-vdW is close kin to rev-vdW-DF2, so their agreement shows little, and RPBE has no dispersion, so it binds large fragments too weakly. A star marks what is adsorbed. Each fragment is alone in its cell on a clean face, where a film that grows is crowded and rough. Energies are electronic, with no zero-point energy unless they say so. The slab is Sc32Si32, with its lowest 32 atoms held, in a cell of 1.16 nm² by 27.5 Å, with a dipole correction. Its k-mesh is 2×2 shifted for structures and 3×3 for energies, which are extrapolated from a Gaussian smearing of 0.2 eV. Each energy had a search for lower electronic states. rev-vdW-DF2's also tested for a magnet, and the other methods have spin only where it found one. Free molecules and solids were relaxed in rev-vdW-DF2 too, in cells and meshes of their own, and each method has one cutoff for them and the slab. Atoms count as bonded within 1.22 times the sum of their covalent radii plus 0.1 Å, and hollows of different stacking aren't told apart. Wavenumbers are with the slab held still, so by the reduced mass the stretch of a bond to one of its atoms is too low, by up to about half where that atom is much the lighter.", "search": "The learned potential PET-MAD relaxed 112 starts, which were made by bringing the free molecule down onto the face, so a form that lies behind a barrier isn't among them. Another learned potential relaxed 144 more starts. DFT relaxed 2 of the proposed structures.", "known_errors": ["Against 9 binding energies of H, O and small molecules on Ru, Rh and Ir, derived from measurements, the mean absolute error was 0.33 eV (29% of the mean size) in rev-vdW-DF2, 0.49 (43%) in r²SCAN+rVV10, 0.33 (29%) in optB88-vdW and 0.29 (25%) in RPBE. In rev-vdW-DF2, all of them were too strong. RPBE's error is mostly that of NH₃ and two alkanes, which it binds too weakly or not at all. In rev-vdW-DF2, 7 differences between them of over 0.2 eV (0.61 on average) were 25% off, and 100% had the right sign. So rev-vdW-DF2 missed our pass mark (0.2 eV and 25%, with differences under 50% off and 85% right in sign). Trends between faces are barely tested. No measured case had a halogen, a precursor or a large ligand, or was on Mo or a compound.", "A random 75 early fragments were searched again, about three times as hard and from another seed. In rev-vdW-DF2 that found a state over 0.1 eV lower (3% of a mean formation energy) in 6 of them, by at most 0.8 eV. The larger ones among them had had about 50 to 65 starts on PET-MAD, where later ones have 112."], "first_starts_that_became_something_else_on_PET-MAD": {"SiClI2* + I*": 48, "Cl* + 3 I* + Si*": 43, "SiCl* + 3 I*": 9, "SiClI* + 2 I*": 7, "others": 5}, "outcome": "No minimum was found in which it stays whole. In rev-vdW-DF2 the lowest of its starts relaxed to SiClI2* + I*.", "run_times": ["a search for a fragment's poses with the learned potential PET-MAD (69 atoms): 445 s on 16 vCPUs (AMD EPYC).", "relaxations with a learned potential, and not DFT (69 atoms): 13 s on one shared H100.", "rev-vdW-DF2 relaxation of a slab, 3 runs (64 to 69 atoms): 66 to 516 s each on 16 vCPUs (Intel Xeon).", "rev-vdW-DF2 single point on a slab, with a search for lower electronic states, 2 runs (64 atoms): 44 to 457 s each on 16 vCPUs (Intel Xeon).", "r²SCAN+rVV10 single point on a slab, with a search for lower electronic states (64 atoms): 309 s on 16 vCPUs (Intel Xeon).", "optB88-vdW single point on a slab, with a search for lower electronic states (64 atoms): 57 s on 16 vCPUs (Intel Xeon).", "RPBE single point on a slab, with a search for lower electronic states (64 atoms): 38 s on 16 vCPUs (AMD EPYC)."]}